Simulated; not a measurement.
{"formula": "Sr2ScNi9", "space_group": "R-3m", "property": "relaxed structure and formation energy", "method": {"name": "r²SCAN", "program": "dft", "known_error": "On magnetic metals in our tests, it missed measured formation enthalpies by 0.08 eV per atom and volumes by 2% on average. Its competing phases and elements may have used any of our builds. Put on one zero, their energies agreed within 0.13 meV per atom in nine of ten, but about one magnetic run in fifty ended in another state."}, "notes": ["A learned potential took the relaxation's first steps, and DFT finished it. No distortion of lower symmetry was looked for, except any that an order of spins or orbitals brings, so the crystal may be unstable against one.", "The hull is built from a list of measured and predicted phases of these elements, in the same method. Most of those were relaxed by a learned potential and then loosely by DFT, which in a few left the potential's cell as it was.", "In our tests the cohesive energies of 22 transition metals missed by 0.4 eV per atom on average, and a compound carries its elements' errors in proportion.", "The states at the Fermi level are averaged over about 0.1 eV.", "A label such as Ni1 counts that element's sites, in the structure's order.", "Our list of phases has no other structure of this formula, so none was compared.", "r²SCAN can give a metal moments that are too large, or that the real one lacks, and can choose the wrong order."], "caution": "Some of these results are doubtful; see the notes after them.", "values": {"formation_energy_eV_per_atom": -0.05, "energy_above_hull_meV_per_atom": 107, "cohesive_energy_eV_per_atom": 4.17, "band_gap_eV": 0.0, "states_at_fermi_level_per_eV_per_atom": 0.61, "unenhanced_sommerfeld_coefficient_mJ_per_K2_per_mol_of_atoms": 1.45, "density_g_per_cm3": 7.14, "volume_Å3_per_atom": 14.5, "magnetic_order": "ferromagnetic", "kind_of_order_is_decided_in_this_method": false, "net_moment_μB_per_formula_unit": 2.62, "dimensions_of_bonding": 3, "is_polar": false, "nearest_neighbours_Å": {"Ni–Ni": 2.36, "Sc–Ni": 2.83, "Sr–Ni": 2.92}, "neighbours": {"Sr": "12 Ni (9 at 2.92 and 3 at 3.28 Å), 3 Sr at 3.15 Å and 1 Sc at 3.48 Å", "Sc": "18 Ni (6 at 2.83 and 12 at 3.11 Å) and 2 Sr at 3.48 Å", "Ni1": "6 Ni at 2.67 Å and 6 Sr at 2.92 Å [icosahedron]", "Ni2": "9 Ni (3 at 2.36, 3 at 2.38 and 3 at 2.83 Å) and 3 Sc at 2.83 Å", "Ni3": "7 Ni at 2.36 to 2.67 Å, 3 Sr (2 at 2.92 and 1 at 3.28 Å) and 2 Sc at 3.11 Å [icosahedron]"}, "lowest_mixture_of_other_formulas": [{"formula": "ScNi4", "space_group": "C2/m", "share_of_atoms": 0.417, "formation_energy_eV_per_atom": -0.329, "structure_is_by_analogy": true}, {"formula": "Sr2Ni3", "space_group": "P-3m1", "share_of_atoms": 0.417, "formation_energy_eV_per_atom": -0.048, "structure_is_from": "OQMD"}, {"formula": "Ni", "share_of_atoms": 0.167}], "energy_above_that_mixture_meV_per_atom": 107}, "structure": {"cell": {"a": 4.908, "c": 25.012}, "sites": [["Sr", "6c", 0, 0, 0.1392], ["Sc", "3a", 0, 0, 0], ["Ni", "3b", 0, 0, 0.5], ["Ni", "6c", 0, 0, 0.3325], ["Ni", "18h", 0.1653, 0.8347, 0.4094]], "relaxed_in": "r²SCAN", "before_relaxation": {"source": "a calculated one from the Alexandria database", "space_group": "R-3m", "cell": {"a": 4.972, "c": 25.125}, "sites": [["Sr", "6c", 0, 0, 0.1392], ["Sc", "3a", 0, 0, 0], ["Ni", "3b", 0, 0, 0.5], ["Ni", "6c", 0, 0, 0.3325], ["Ni", "18h", 0.1652, 0.8348, 0.41]]}}, "notes_on_the_results": {"notes": ["The formation energy is relative to fcc Sr (ferromagnetic in r²SCAN, unlike the real metal; the moments lower that metal by about 8 meV per Sr atom), hcp Sc (ferromagnetic in r²SCAN, unlike the real metal; the moments lower that metal by about 40 meV per Sc atom) and ferromagnetic fcc Ni.", "The magnetic order is undecided, since the lowest states are too close to rank with confidence."]}, "run_times": {"relaxation_and_ground_state": ["The learned potential PET-OMat, first guess at the structure, which DFT may not use (12 atoms): 8 s on 4 vCPUs (Intel Xeon).", "r²SCAN single point, 7 runs (12 atoms): from 13 s (64 k-points, spin-polarised) to 52 s (196 k-points, spin-polarised, light settings) on 4 vCPUs (Intel Xeon), summing to 3.2 min.", "r²SCAN single point, 22 runs (spin-polarised): from 15 s (12 atoms, 196 k-points, light settings) to 1.9 min (24 atoms, 128 k-points, light settings) on 16 vCPUs, summing to 12 min.", "r²SCAN relaxation (12 atoms, 256 k-points, spin-polarised, 5 steps): 25 s on 16 vCPUs (Intel Xeon).", "r²SCAN single point, 2 runs (12 atoms, 196 k-points, spin-polarised, light settings): 1.8 to 2.7 min each on 4 vCPUs (Intel Xeon).", "r²SCAN single point, 9 runs (spin-polarised, light settings): from 25 s (24 atoms, 98 k-points) to 12 min (24 atoms, 128 k-points) on 16 vCPUs (Intel Xeon), summing to 34 min.", "r²SCAN single point with band energies (12 atoms, 512 k-points, bands at 150 k-points, spin-polarised): 42 s on 16 vCPUs (Intel Xeon).", "Together these used 13 vCPU-hours."]}}